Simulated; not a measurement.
{"formula": "CaMg2Bi2", "space_group": "P-3m1", "property": "point defect", "of": {"defect": "Bi vacancy"}, "method": {"name": "DD-RSH-CAM supercell at one k-point, with the atoms held where r²SCAN+rVV10 left them after a search in PBEsol, and corrected for its size", "program": "VASP 6.6.1, with our DFT code for the band gap and the permittivities, and pydefect 0.10.1 for the correction", "known_error": "Seven anion vacancies' levels were 0.2 eV from measured ones on average."}, "notes": ["Charges from +3 to −1 were calculated, in a supercell of 50 atoms whose images lie 11.2 Å apart. There, at one mean-value k-point, away from Γ, VASP relaxed 14 defect structures with PBEsol, and then, with r²SCAN+rVV10, the best at each charge that the defect held. A relaxation stops, often at its first step in the second functional, once it is predicted to gain under 4 meV more in the first or 8 meV in the second, and that gain is counted. One that runs out of steps may have up to 50 meV left. The size correction (after Kumagai and Oba) uses a static permittivity of 16.1 to 18.0 by axis.", "VASP then ran DD-RSH-CAM on four of the defect's structures and on the perfect cell, with the atoms held. Those are the states that were stable in r²SCAN or might become so, and the hybrid hasn't tested any other charge. The valence-band top is the perfect cell's highest level, moved by r²SCAN's step from its k-point to the true top, and the gap of 1.2 eV is DD-RSH-CAM's by our DFT code. These values leave out spin–orbit coupling, which narrows the ground state's gap by 0.58 eV. DD-RSH-CAM's share of exact exchange falls from 100% at short range to 9% at long range, which is the inverse of the crystal's electronic permittivity, and is half way between at 0.4 Å.", "The remaining notes are on the crystal's structure and ground state.", "The ground state's two gaps alone don't show whether spin–orbit coupling has inverted the bands.", "Without spin–orbit coupling, the gap in r²SCAN+rVV10 of a compound of Pb, Bi or Po can be far wider than the real one, as it is in PbTe and Bi₂Te₃.", "With spin–orbit coupling a gap in r²SCAN+rVV10 is usually too narrow, unless the bands are inverted, so it needn't be nearer the real one than the gap without."], "caution": "Some of these results are doubtful; see the notes after them.", "structure": {"cell": {"a": 4.735, "c": 7.652}, "sites": [["Ca", "1a", 0, 0, 0], ["Mg", "2d", "1/3", "2/3", 0.3715], ["Bi", "2d", "1/3", "2/3", 0.7591]], "relaxed_in": "r²SCAN+rVV10", "starting_structure": "a measured one from the Crystallography Open Database"}, "values": {"host_band_gap_eV": 1.2, "stable_charges": [1, 0, -1], "transition_levels": [{"charges": "+1/0", "above_valence_band_eV": 0.83, "below_conduction_band_eV": 0.37}, {"charges": "0/-1", "above_valence_band_eV": 1.03, "below_conduction_band_eV": 0.17}]}, "ground_state": {"method": "r²SCAN+rVV10", "program": "our DFT code", "energy_above_hull_meV_per_atom": 0, "magnetic_order": "none"}, "notes_on_the_results": {"notes": ["As the Fermi level rises through the gap, the defect's charge goes from +1 to 0, then −1. (+1/0) lies 0.83 eV above the valence-band top and 0.37 eV below the conduction-band bottom. (0/−1) lies 1.03 eV above the valence-band top and 0.17 eV below the conduction-band bottom.", "Counting from the valence-band top, the study from r²SCAN+rVV10's energies, in HSE06's gap of 1.1 eV, has (+1/0) at 0.74 eV; (0/−1) at 1.10 eV. That puts (+1/0) 0.38 eV and (0/−1) 0.02 eV below HSE06's conduction-band bottom.", "At a charge of +1, its 4 nearest Mg (at first 2.91 to 2.97 Å away) move about 0.15 Å inwards, and its 3 nearest Ca (at first 3.30 Å away) move about 0.15 Å outwards. At a charge of 0, with one unpaired electron and 34% of the atoms' spin on two Mg, its 4 nearest Mg (at first 2.91 to 2.97 Å away) move by up to 0.5 Å inwards, and its 3 nearest Ca (at first 3.30 Å away) move about 0.1 Å outwards. At a charge of −1, its 4 nearest Mg (at first 2.91 to 2.97 Å away) move by up to 0.1 Å outwards and 0.9 Å inwards, and its 3 nearest Ca (at first 3.30 Å away) move about 0.1 Å outwards.", "The charge 0 is stable by only 0.10 eV, which is within this method's error, so it may not be stable at all."]}, "run_times": {"this_property": ["Our DFT code, r²SCAN DFPT permittivity and Born charges with their ground state (5 atoms, 196 k-points, further k-points of its own for the field's response): 2.6 min on 16 vCPUs (Intel Xeon).", "Our DFT code, RPA@r²SCAN dielectric matrix at one q-point with its ground state (5 atoms, 4 k-points, 1,334 empty bands, 150 eV screening cutoff): 9 s on 16 vCPUs (Intel Xeon).", "Our DFT code, DD-RSH-CAM single point (5 atoms, 144 k-points): 50 s on 16 vCPUs (Intel Xeon).", "Our DFT code, r²SCAN single point, 2 runs (5 atoms): 6 s (75 k-points) and 9 s (288 k-points) on 4 vCPUs (Intel Xeon).", "Our DFT code, r²SCAN single point with band energies, 3 runs (5 atoms): from 6 s (75 k-points, bands at 25 k-points) to 10 s (75 k-points, bands at 68 k-points) on 4 vCPUs, summing to 22 s.", "Our DFT code, HSE06 single point (5 atoms, 144 k-points): 21 s on 16 vCPUs (AMD EPYC).", "Our DFT code, r²SCAN DFPT Γ-point phonons, permittivity and Born charges with their ground state (5 atoms, 196 k-points, further k-points of its own for the field's response): 39 s on 16 vCPUs (AMD EPYC).", "pydefect, finite-size charge corrections, 18 runs: 2 to 4 s each on 4 vCPUs, summing to 41 s.", "Its runs, timed or not, include those on the perfect crystal, and the semilocal search for the defect's structures."]}}